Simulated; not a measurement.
{"formula": "Zr2CoGa2", "space_group": "C2/m", "property": "magnetic moments under pressure", "method": {"name": "r²SCAN, from cells of slightly less and more volume with the shape and atoms relaxed, at 0 K", "program": "dft", "known_error": "In our tests of r²SCAN on three strongly magnetic metals, the net moment's fall with pressure was within 12% of the measured one in two of them, but three times too small in YFe₂, and in 29 crystals whose d ln m/d ln V was 1 or more, another meta-GGA found no magnetic order in half, and typically differed by a factor of two in the rest."}, "notes": ["The remaining notes are on the crystal's structure and ground state.", "r²SCAN puts the magnetic metals Cr, Fe and Co too low in energy beside many of their compounds, so one that has been made can seem unstable, most of all where that element is among its competing phases."], "caution": "The crystal's structure or ground state is in some doubt; see the notes after the results.", "structure": {"cell": {"a": 9.976, "b": 3.932, "c": 9.795, "beta": 115.97}, "sites": [["Zr", "4i", 0.0021, 0, 0.1746], ["Zr", "4i", 0.1877, 0, 0.622], ["Co", "4i", 0.2824, 0, 0.1736], ["Ga", "4i", 0.3488, 0, 0.9477], ["Ga", "4i", 0.468, 0, 0.6111]], "relaxed_in": "r²SCAN", "starting_structure": "a calculated one from the Alexandria database"}, "values": {"log_moment_slope_with_log_volume": 4.39, "hydrostatic_bulk_modulus_GPa": 125}, "ground_state": {"method": "r²SCAN", "program": "dft", "energy_above_hull_meV_per_atom": 60, "magnetic_order": "antiferromagnetic"}, "notes_on_the_results": {"notes": ["With 2% less and more volume (steps of 0.02 in ln V), and the shape and atoms relaxed, in the same magnetic order, the pressure changes by +2.61 and −2.40 GPa, which is a bulk modulus of 125 GPa. Each 1% of volume changes a by 0.34%, b by 0.30% and c by 0.36%, and the angles too.", "The integral of the spin density's size, which is 0.31 μB per atom, changes by −9.39% when squeezed and by +8.19% when stretched, so d ln m/d ln V is 4.39.", "The remaining notes are on the crystal's structure and ground state.", "Only some starts reach its moments, and DFT often gives such a metal moments that the real one lacks, so this one's may not be real."]}, "run_times": {"this_property": ["r²SCAN relaxation in a fixed cell, 11 runs (20 atoms, 300 k-points, spin-polarised): from 2.6 min (2 steps) to 6.5 min (6 steps) on 16 vCPUs (Intel Xeon), summing to 51 min."]}}